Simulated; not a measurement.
{"formula": "Y10NiAl3", "space_group": "P6_3/mmc", "property": "relaxed structure and formation energy", "method": {"name": "r²SCAN", "program": "dft", "known_error": "On alloys and other crystals with few anions or none in our tests, it missed measured formation enthalpies by 0.05 eV per atom and volumes by 1.5% on average. Its competing phases and elements may have used one too. Put on one zero, their energies agreed within 0.13 meV per atom in nine of ten, but about one magnetic run in fifty ended in another state."}, "notes": ["A learned potential took the relaxation's first steps, and DFT finished it. No distortion of lower symmetry was looked for, except any that an order of spins or orbitals brings, so the crystal may be unstable against one.", "The hull is built from a list of measured and predicted phases of these elements, in the same method. Most of those were relaxed by a learned potential and then loosely by DFT, which in a few left the potential's cell as it was.", "In our tests the cohesive energies of 22 transition metals missed by 0.4 eV per atom on average, and a compound carries its elements' errors in proportion.", "The states at the Fermi level are averaged over about 0.1 eV.", "A label such as Y1 counts that element's sites, in the structure's order.", "The formation energy is relative to hcp Y (ferromagnetic in r²SCAN, unlike the real metal; the moments lower it by about 40 meV per atom), ferromagnetic fcc Ni and fcc Al.", "Our list of phases has no other structure of this formula, so none was compared."], "caution": "Some of these results are doubtful; see the notes after them.", "structure": {"cell": {"a": 9.696, "c": 9.453}, "sites": [["Y", "2a", 0, 0, 0], ["Y", "6h", 0.5438, 0.0876, 0.25], ["Y", "12k", 0.2076, 0.4152, 0.0641], ["Ni", "2c", "1/3", "2/3", 0.25], ["Al", "6h", 0.883, 0.766, 0.25]], "relaxed_in": "r²SCAN", "before_relaxation": {"source": "a calculated one from the Materials Cloud three-dimensional crystals database, as copied in the data set Massive Atomic Diversity", "space_group": "P6_3/mmc", "cell": {"a": 9.416, "c": 9.512}, "sites": [["Y", "2a", 0, 0, 0], ["Y", "6h", 0.5437, 0.0874, 0.25], ["Y", "12k", 0.208, 0.416, 0.062], ["Ni", "2c", "1/3", "2/3", 0.25], ["Al", "6h", 0.8884, 0.7768, 0.25]]}}, "values": {"formation_energy_eV_per_atom": -0.281, "energy_above_hull_meV_per_atom": 4, "cohesive_energy_eV_per_atom": 4.33, "band_gap_eV": 0.0, "states_at_fermi_level_per_eV_per_atom": 0.71, "unenhanced_sommerfeld_coefficient_mJ_per_K2_per_mol_of_atoms": 1.68, "density_g_per_cm3": 4.44, "volume_Å3_per_atom": 27.49, "magnetic_order": "ferromagnetic", "kind_of_order_is_decided_in_this_method": false, "net_moment_μB_per_formula_unit": 2.33, "dimensions_of_bonding": 3, "is_polar": false, "nearest_neighbours_Å": {"Y–Ni": 2.75, "Y–Al": 3.07}, "neighbours": {"Y1": "6 Al at 3.07 Å and 6 Y at 3.54 Å [icosahedron]", "Y2": "2 Al at 3.16 Å (171° apart), 1 Ni at 3.54 Å and 10 Y (4 at 3.55, 2 at 3.57 and 4 at 3.63 Å)", "Y3": "1 Ni at 2.75 Å, 3 Al (1 at 3.34 and 2 at 3.50 Å) and 10 Y at 3.52 to 3.69 Å", "Ni": "9 Y (6 at 2.75 and 3 at 3.54 Å)", "Al": "10 Y at 3.07 to 3.50 Å and 2 Al at 3.40 Å [icosahedron]"}, "lowest_mixture_of_other_formulas": [{"formula": "Y8NiAl3", "space_group": "P6_3mc", "share_of_atoms": 0.857, "formation_energy_eV_per_atom": -0.332, "structure_is_by_analogy": true}, {"formula": "Y", "share_of_atoms": 0.143}], "energy_above_that_mixture_meV_per_atom": 4}, "notes_on_the_results": {"notes": ["The relaxed crystal is itself among the listed phases, one from OQMD.", "The magnetic order is undecided, since the lowest states are too close to rank with confidence. DFT often gives a metal weak moments that the real one lacks, so this one's may not be real."]}, "run_times": {"relaxation_and_ground_state": ["The learned potential PET-OMat, first guess at the structure, which DFT may not use (28 atoms): 8 s on 4 vCPUs (Intel Xeon).", "r²SCAN single point, 2 runs (28 atoms): 20 s (4×4×4 k-mesh, light settings) and 62 s (3×3×3 k-mesh, spin-polarised) on 4 vCPUs (AMD EPYC).", "r²SCAN single point, 25 runs (spin-polarised): from 15 s (28 atoms, 4×4×4 k-mesh, light settings) to 3.5 min (56 atoms, 108 k-points) on 16 vCPUs, summing to 33 min.", "r²SCAN relaxation, 2 runs (spin-polarised, 5 steps): 44 s (28 atoms, 4×4×4 k-mesh) and 5.9 min (56 atoms, 108 k-points) on 16 vCPUs (AMD EPYC).", "r²SCAN single point with band energies (28 atoms, 6×6×6 k-mesh, bands at 56 k-points, spin-polarised): 87 s on 16 vCPUs (AMD EPYC).", "Together these used 11 vCPU-hours."]}}